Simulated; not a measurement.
{"formula": "YZnSn", "space_group": "P6_3/mmc", "property": "phonon-limited electrical resistivity", "method": {"name": "Harmonic phonons and their coupling to the electrons by linear response in r²SCAN, without spin–orbit coupling, and then the Boltzmann equation, whose result our own script scales to the converged plasma energy", "program": "dft", "known_error": "In our tests it gave 0.35 to 1.6 times the measured resistivities of 37 compounds, and typically 0.85 times."}, "notes": ["The mesh of phonons stands for a supercell 13 Å wide. The electrons' smearing of 0.4 eV, with which the phonons were calculated, can hide a weak charge-density wave. For the sums over the Fermi surface, the phonons and their coupling were interpolated onto a much denser mesh.", "The resistivity that is given without an axis is the inverse of the conductivity's mean over directions, the mean free path is a mean too, and the plasma energy a root mean square.", "In our tests on 20 superconductors, λ in r²SCAN was typically 1.5 times the value inferred from experiment."], "structure": {"cell": {"a": 4.454, "c": 16.166}, "sites": [["Y", "2a", 0, 0, 0], ["Y", "2b", 0, 0, 0.25], ["Zn", "4f", "1/3", "2/3", 0.1611], ["Sn", "4f", "1/3", "2/3", 0.6145]], "relaxed_in": "r²SCAN", "starting_structure": "a calculated one from the Materials Project"}, "values": {"resistivity_300K_microohm_cm": 32, "resistivity_by_axis_300K_microohm_cm": {"a": 26, "c": 61}, "resistivity_rise_300K_percent_per_K": 0.35, "resistivity_77K_microohm_cm": 5.6, "resistivity_of_8nm_wire_along_best_of_three_axes_300K_microohm_cm": 71, "current_weighted_mean_free_path_300K_nm": 18, "drude_lifetime_300K_fs": 31, "electronic_thermal_conductivity_by_wiedemann_franz_300K_W_per_m_K": 23, "plasma_energy_eV": 2.2, "plasma_energy_by_axis_eV": {"a": 2.4, "c": 1.6}, "root_mean_square_fermi_speed_1e6_m_per_s": 0.53, "states_of_both_spins_at_fermi_level_per_eV_per_atom": 0.15, "electron_phonon_coupling_lambda": 0.14, "transport_electron_phonon_coupling": 0.14, "phonon_energy_below_which_half_of_the_transport_coupling_lies_meV": 15, "phonon_energy_below_which_half_of_the_resistivity_at_77K_lies_meV": 14}, "ground_state": {"method": "r²SCAN", "program": "dft", "energy_above_hull_meV_per_atom": 0, "magnetic_order": "none"}, "notes_on_the_results": {"notes": ["In μΩ cm, the resistivity is 1207 times the transport coupling, λ_tr, over the square of the plasma energy in eV, times 0.97 for how fully 300 K excites the phonons, and times 0.97 for the rest: the current favours the states that scatter least, and the bands change within kT of the Fermi level. The rise with temperature and the value at 77 K are by Ziman's formula, which at 77 K lay 10 to 80% above the full Boltzmann equation in our tests.", "The wire is a square one along a, the best of three directions at right angles, whose walls scatter every electron diffusely. Wires in other directions may differ: in our two tests on cubic metals, they gave up to 7% more in NiAl, and about twice as much in ReO₃.", "The mean free path isn't scaled to the converged plasma energy, and its convergence with the mesh for the Fermi surface wasn't checked. With an eighth of the points on the mesh for the Fermi surface, the resistivity comes out within 1%, and changes by up to 3% along single directions, and the wire's differs by under 1%. The full mesh's density of states is within 3% of the converged one. The phonons' own mesh wasn't refined. The phonons were calculated directly at none of the wavevectors that would double the primitive cell, so an instability there could be missed."]}, "run_times": {"this_property": ["r²SCAN single point, 2 runs (12 atoms): 9 s (50 k-points) and 17 s (363 k-points) on 4 vCPUs (AMD EPYC).", "r²SCAN relaxation (12 atoms, 243 k-points, 2 steps): 7 s on 16 vCPUs (AMD EPYC).", "r²SCAN DFPT electron–phonon coupling with its ground state, Boltzmann resistivity and Eliashberg equations (12 atoms, 72 k-points, 9-point q-mesh, 1,944-point fine k- and q-mesh): 67 min on 60 vCPUs (Intel Xeon).", "Together these used 67 vCPU-hours."]}}